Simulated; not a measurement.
{"formula": "Rb2AuSb", "space_group": "Cmcm", "property": "refractive index and optical absorption", "method": {"name": "r²SCAN+rVV10 by independent particles, moved to HSE06's gap, without excitons, local fields, phonons or spin–orbit coupling", "program": "dft", "known_error": "In our tests on 54 crystals with direct gaps over 1.2 eV, it missed the refractive index measured below the gap by 3% on average, while Abbe numbers were about a quarter too high, and absorption near the edge was often only half the measured."}, "notes": ["If p, d or f levels of Au and Sb form a band edge, spin–orbit coupling mixes them, which can brighten a weak or forbidden transition, though not one that parity forbids, and can shrink the spread between polarisations.", "The onsets share the error of HSE06's gap. In our tests on 150 semiconductors to which it gave 1 to 4 eV, HSE06 missed the measured gap by 0.3 eV on average, and was up to about 1 eV too narrow in ionic ones.", "The remaining notes are on the crystal's structure and ground state.", "The gap in r²SCAN+rVV10 is typically 20 to 30% too narrow, by our tests."], "caution": "Some of these results are doubtful; see the notes after them.", "structure": {"cell": {"a": 10.894, "b": 7.925, "c": 6.774}, "sites": [["Rb", "8g", 0.1677, 0.3284, 0.25], ["Au", "4a", 0, 0, 0], ["Sb", "4c", 0, 0.742, 0.25]], "relaxed_in": "r²SCAN+rVV10", "starting_structure": "a calculated one, made by putting other elements into a structure from the Materials Project or the Crystallography Open Database and relaxing it with the learned potential PET-OMat"}, "values": {"refractive_index_at_long_wavelengths": 2.66, "electronic_permittivity": 7.1, "refractive_index_at_589_nm": 3.46, "refractive_index_at_589_nm_by_polarisation": {"along a": 2.87, "along b": 3.81, "along c": 3.63}, "birefringence_at_long_wavelengths": 0.539, "birefringence_at_589_nm": 0.94, "abbe_number": null, "onset_of_direct_absorption_at_1_per_μm_eV": 2.08, "onset_above_band_gap_eV": 0.41, "onset_of_direct_absorption_at_10_per_μm_eV": 2.32, "direct_absorption_at_589_nm_per_μm": 1.2, "efficiency_of_an_ideal_solar_cell_0.5_μm_thick_by_direct_absorption_percent": 21.1}, "ground_state": {"method": "r²SCAN+rVV10", "program": "dft", "energy_above_hull_meV_per_atom": 0, "magnetic_order": "none"}, "notes_on_the_results": {"notes": ["Every transition is moved up by 0.30 eV, which makes the least direct gap 1.67 eV, as in HSE06. That is also its band gap.", "The transition across r²SCAN+rVV10's least direct gap, at Γ, is weak: its Kane energy 2|p|²/m is 0.47 eV, as a mean over polarisations (1.4 along a, 0.00 along b and 0.00 along c). The first transition at that point whose mean Kane energy is 1 eV or more lies 0.69 eV higher.", "Direct absorption that is under 1 per μm, but can still matter in a thick piece, begins at the least direct gap of 1.67 eV.", "Some polarisation reaches 1 per μm at 1.70 eV, and at 2.29 eV all of them do, a spread of 0.58 eV. By axis, it is first reached at 1.70 eV along a, 2.21 eV along b and 2.29 eV along c.", "Up to 9 eV, the mean ε₂, smoothed by 0.1 eV, has a peak of 15 at 3.1 eV.", "Light of 589 nm lies above the direct gap, so the index there is the real part of a complex one, which we haven't tested and which can change fast with the wavelength. The mean index rises by 0.4994 from 656 to 486 nm, for an Abbe number of 4.9, which doesn't count, since the crystal absorbs at or near those wavelengths.", "Sunlight (AM1.5G) offers 23.5 mA/cm² above the band gap of 1.67 eV, of which a film 500 nm thick on a mirror, with no reflection at its front, absorbs 16.9. With only the radiative loss of a perfect absorber with that gap, a film's efficiency would be 21.1%.", "Spin–orbit coupling, which is left out, narrows the least direct gap by 0.07 eV, and may move the onsets by as much."]}, "run_times": {"this_property": ["HSE06 single point with band energies (8 atoms, 64 k-points, bands at 1 k-point): 15 s on 16 vCPUs (Intel Xeon).", "r²SCAN+rVV10 single point with independent-particle optics (8 atoms, 60 k-points, 30-point k-mesh for the optics, 102 bands, k·p interpolation between the k-points): 51 s on 4 vCPUs (AMD EPYC).", "r²SCAN+rVV10 single point with independent-particle optics (8 atoms, 60 k-points, 1 k-point for the optics, 15 empty bands): 22 s on 4 vCPUs (AMD EPYC).", "Together these used 8.9 vCPU-minutes."]}}